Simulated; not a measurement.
{"formula": "Tl2BiCuCl6", "space_group": "I4mm", "property": "relaxed structure and formation energy", "method": {"name": "r²SCAN+rVV10", "program": "dft"}, "notes": ["The values with spin–orbit coupling rest on a further run, with no atom moved. All the others leave it out. In our tests on four compounds of Pb, formation energies lay 0.12 eV per atom below measured enthalpies on average without the coupling, and 0.03 below with it.", "The hull is built from a list of measured and predicted phases of these elements, in the same method. Most of those were relaxed by a learned potential and then loosely by DFT, which in a few left the potential's cell as it was.", "In our tests the cohesive energies of 22 transition metals missed by 0.4 eV per atom on average, and a compound carries its elements' errors in proportion.", "Without spin–orbit coupling, which lowers free atoms of Tl, Pb, Bi and Po, the cohesive energy is too high.", "A label such as Cl1 counts that element's sites, in the structure's order.", "Our list of phases has no other structure of this formula, so none was compared.", "r²SCAN binds monovalent Cu in halides too weakly against divalent Cu and the metal, by 0.3 to 0.5 eV for each Cu atom in our tests against measurement. So it makes the real CuCl, CuBr and CuI unstable, and halides with less Cu too stable.", "r²SCAN+rVV10 puts Cu's and Ag's filled d levels too high, so such a compound's gap is typically 1 to 2 eV too narrow, and can close.", "With spin–orbit coupling a gap in r²SCAN+rVV10 is usually too narrow, so it needn't be nearer the real one than the gap without."], "caution": "Some of these results are doubtful; see the notes after them.", "structure": {"cell": {"a": 7.251, "c": 10.286}, "sites": [["Tl", "4b", 0, 0.5, 0], ["Bi", "2a", 0, 0, 0.2252], ["Cu", "2a", 0, 0, 0.7261], ["Cl", "2a", 0, 0, 0.4854], ["Cl", "2a", 0, 0, 0.962], ["Cl", "8c", 0.2375, 0.2375, 0.719]], "relaxed_in": "r²SCAN+rVV10", "before_relaxation": {"source": "a calculated one from the Alexandria database", "space_group": "I4mm", "cell": {"a": 7.255, "c": 11.38}, "sites": [["Tl", "4b", 0, 0.5, 0], ["Bi", "2a", 0, 0, 0.1978], ["Cu", "2a", 0, 0, 0.7373], ["Cl", "2a", 0, 0, 0.4273], ["Cl", "2a", 0, 0, 0.9445], ["Cl", "8c", 0.2333, 0.2333, 0.6827]]}}, "values": {"formation_energy_eV_per_atom": -1.094, "energy_above_hull_meV_per_atom": 54, "cohesive_energy_eV_per_atom": 3.02, "band_gap_eV": 1.19, "gap_is_direct": false, "least_direct_gap_eV": 1.84, "density_g_per_cm3": 5.49, "volume_Å3_per_atom": 27.04, "magnetic_order": "none", "formation_energy_with_spin_orbit_eV_per_atom": -1.02, "band_gap_with_spin_orbit_eV": 0.82, "least_direct_gap_with_spin_orbit_eV": 1.23, "dimensions_of_bonding": 3, "is_polar": true, "nearest_neighbours_Å": {"Cu–Cl": 2.43, "Bi–Cl": 2.68, "Tl–Cl": 3.42}, "neighbours": {"Tl": "12 Cl at 3.42 to 3.87 Å [TlCl₁₂ cuboctahedron]", "Bi": "6 Cl (1 at 2.68, 4 at 2.69 and 1 at 2.71 Å) [BiCl₆ octahedron]", "Cu": "6 Cl (1 at 2.43, 4 at 2.44 and 1 at 2.48 Å) [CuCl₆ octahedron]", "Cl1": "1 Cu at 2.48 Å, 1 Bi at 2.68 Å (Cu–Cl–Bi 180°) and 4 Tl at 3.63 Å", "Cl2": "1 Cu at 2.43 Å, 1 Bi at 2.71 Å (Cu–Cl–Bi 180°) and 4 Tl at 3.65 Å", "Cl3": "1 Cu at 2.44 Å, 1 Bi at 2.69 Å (Cu–Cl–Bi 177°) and 4 Tl (2 at 3.42 and 2 at 3.87 Å)"}, "lowest_mixture_of_other_formulas": [{"formula": "Tl2BiCl5", "space_group": "Pnma", "share_of_atoms": 0.8, "formation_energy_eV_per_atom": -1.276, "structure_is_from": "Alexandria"}, {"formula": "Cu3Cl4", "space_group": "I-42m", "share_of_atoms": 0.175, "formation_energy_eV_per_atom": -0.725, "structure_is_from": "OQMD"}, {"formula": "Cu", "share_of_atoms": 0.025}], "energy_above_that_mixture_meV_per_atom": 54}, "notes_on_the_results": {"notes": ["DFT reaches this structure both by itself and after a learned potential has taken the relaxation's first steps. No distortion of lower symmetry was looked for, except any that an order of spins or orbitals brings, so the crystal may be unstable against one.", "The crystal's relaxation moved far from the starting structure.", "Through its 12 Cl, Tl shares faces with 6 Tl, 4 Bi and 4 Cu, and corners with 12 Tl. Through its 6 Cl, Bi shares faces with 8 Tl, and corners with 6 Cu. Through its 6 Cl, Cu shares faces with 8 Tl, and corners with 6 Bi.", "The formation energy is relative to hcp Tl, rhombohedral Bi, fcc Cu and Cl₂ molecules.", "No moments survive from a start with parallel spins.", "The band gap is indirect, from the zone-boundary point k = (0.5, 0.5, 0) to the zone-boundary point k = (0.5, 0, 0.5). The least direct gap lies at the zone-boundary point k = (0, 0, 1). Here k is in the reciprocal axes of the conventional cell."], "on_the_method": {"known_error": "On compounds with a large volume per atom in our tests, it missed measured formation enthalpies by 0.06 eV per atom and volumes by 1.7% on average. Its competing phases and elements may have used any of our builds. Put on one zero, their energies agreed within 0.13 meV per atom in nine of ten, but about one magnetic run in fifty ended in another state."}}, "run_times": {"relaxation_and_ground_state": ["The learned potential PET-MAD, first guess at the structure, which DFT may not use (10 atoms): 12 s on 4 vCPUs (AMD EPYC).", "r²SCAN+rVV10 single point, 3 runs (10 atoms): from 5 s (3×3×3 k-mesh) to 23 s (75 k-points, spin-polarised) on 4 vCPUs (Intel Xeon), summing to 45 s.", "r²SCAN+rVV10 relaxation, 3 runs (10 atoms): from 9 s (3×3×3 k-mesh, 2 steps) to 28 s (75 k-points, 7 steps) on 4 vCPUs (Intel Xeon), summing to 56 s.", "r²SCAN+rVV10 relaxation (10 atoms, 5×5×5 k-mesh, 2 steps): 8 s on 16 vCPUs (Intel Xeon).", "r²SCAN+rVV10 single point with band energies, 2 runs (10 atoms, 75 k-points): 15 s (bands at 35 k-points) and 21 s (bands at 44 k-points) on 4 vCPUs (Intel Xeon).", "r²SCAN+rVV10+SOC single point with band energies, 2 runs (10 atoms, 3×3×3 k-mesh): 9 s (with a search for the band edges over many further k-points) and 13 s (bands at 8 k-points) on 16 vCPUs (Intel Xeon).", "Together these used 18 vCPU-minutes."]}}